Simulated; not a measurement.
{"formula": "Er3NiGaS7", "space_group": "P6_3", "property": "Bader charges", "method": {"name": "r²SCAN, with Bader's analysis of the density", "program": "our DFT code", "known_error": "In our tests on ten compounds of lanthanides with 4f in the core, our DFT code's charge on the lanthanide was 0.03 to 0.08 e higher than VASP's, and no other element's differed by more."}, "notes": ["A Bader charge is not an oxidation state: in a salt it's usually smaller, and in an alloy it also counts how the atoms share the space.", "Our own script averages the atoms' charges, and gives any maximum of the density on a bond between two like atoms of a non-metal or metalloid to those atoms.", "The remaining notes are on the crystal's structure and ground state.", "Er is calculated as trivalent, with its 4f electrons held in the core, so their moment and levels are left out. Its PAW file is pslibrary's, regenerated with an added f projector that was set by agreement with VASP.", "r²SCAN can choose the wrong magnetic order, or give one to a crystal that really has none."], "caution": "The crystal's structure or ground state is in some doubt; see the notes after the results.", "values": {"mean_charges_e": {"Er": 2.0, "Ni": 0.81, "Ga": 1.33, "S": -1.16}, "mean_basin_volumes_Å3": {"Er": 14.8, "Ni": 10.3, "Ga": 11.3, "S": 24.7}}, "structure": {"cell": {"a": 9.484, "c": 6.123}, "sites": [["Er", "6c", 0.1559, 0.3766, 0], ["Ni", "2a", 0, 0, 0.3358], ["Ga", "2b", "1/3", "2/3", 0.4273], ["S", "2b", "1/3", "2/3", 0.7933], ["S", "6c", 0.087, 0.567, 0.2671], ["S", "6c", 0.1027, 0.2336, 0.5962]], "relaxed_in": "r²SCAN", "starting_structure": "a calculated one from the Materials Project"}, "ground_state": {"method": "r²SCAN", "program": "our DFT code", "energy_above_hull_meV_per_atom": 14, "magnetic_order_without_4f_moments": "antiferromagnetic"}, "notes_on_the_results": {"notes": ["The remaining notes are on the crystal's structure and ground state.", "Without a U, the gap in r²SCAN of a compound with moments on an open d shell can be several times too narrow."]}, "run_times": {"this_property": ["Our DFT code, r²SCAN single point with Bader charges (24 atoms, 96 k-points, spin-polarised): 47 s on 16 vCPUs (AMD EPYC)."]}}